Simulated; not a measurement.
{"formula": "ScPdSb", "space_group": "P6_3mc", "property": "relaxed structure and formation energy", "method": {"name": "r²SCAN", "program": "dft", "known_error": "On compounds other than oxides and halides in our tests, it missed measured formation enthalpies by 0.06 eV per atom and volumes by 1.6% on average. Its competing phases and elements may have used any of our builds. Put on one zero, their energies agreed within 0.13 meV per atom in nine of ten, but about one magnetic run in fifty ended in another state."}, "notes": ["A learned potential took the relaxation's first steps, and DFT finished it. No distortion of lower symmetry was looked for, except any that an order of spins or orbitals brings, so the crystal may be unstable against one.", "The values with spin–orbit coupling rest on a further run, with no atom moved. All the others leave it out.", "The hull is built from a list of measured and predicted phases of these elements, in the same method. Most of those were relaxed by a learned potential and then loosely by DFT, which in a few left the potential's cell as it was.", "In our tests the cohesive energies of 22 transition metals missed by 0.4 eV per atom on average, and a compound carries its elements' errors in proportion.", "The states at the Fermi level are averaged over about 0.1 eV.", "The formation energy is relative to hcp Sc (ferromagnetic in r²SCAN, unlike the real metal; the moments lower that metal by about 40 meV per Sc atom), fcc Pd (ferromagnetic in r²SCAN, unlike the real metal; the moments lower that metal by about 10 meV per Pd atom) and rhombohedral Sb."], "values": {"formation_energy_eV_per_atom": -1.047, "energy_above_hull_meV_per_atom": 94, "cohesive_energy_eV_per_atom": 4.6, "band_gap_eV": 0.0, "states_at_fermi_level_per_eV_per_atom": 0.12, "unenhanced_sommerfeld_coefficient_mJ_per_K2_per_mol_of_atoms": 0.27, "density_g_per_cm3": 7.4, "volume_Å3_per_atom": 20.42, "magnetic_order": "none", "formation_energy_with_spin_orbit_eV_per_atom": -1.043, "band_gap_with_spin_orbit_eV": 0.0, "states_at_fermi_level_with_spin_orbit_per_eV_per_atom": 0.11, "dimensions_of_bonding": 3, "is_polar": true, "nearest_neighbours_Å": {"Pd–Sb": 2.71, "Sc–Pd": 2.79}, "neighbours": {"Sc": "6 Pd (3 at 2.79 and 3 at 3.58 Å), 6 Sb (3 at 3.05 and 3 at 3.22 Å) and 2 Sc at 3.58 Å", "Pd": "4 Sb (3 at 2.71 and 1 at 2.72 Å) and 6 Sc (3 at 2.79 and 3 at 3.58 Å)", "Sb": "4 Pd (3 at 2.71 and 1 at 2.72 Å) and 6 Sc (3 at 3.05 and 3 at 3.22 Å)"}, "lowest_mixture_of_other_formulas": [{"formula": "ScPd2Sb", "space_group": "Fm-3m", "share_of_atoms": 0.667, "formation_energy_eV_per_atom": -0.848, "structure_is_by_analogy": true}, {"formula": "ScSb", "space_group": "Fm-3m", "share_of_atoms": 0.333, "formation_energy_eV_per_atom": -1.121, "structure_is_from": "the Materials Project"}], "energy_above_that_mixture_meV_per_atom": -108}, "measured": ["Measured on ScPdSb (F-43m): band gap 0.23 eV."], "structure": {"cell": {"a": 4.446, "c": 7.155}, "sites": [["Sc", "2a", 0, 0, 0], ["Pd", "2b", "1/3", "2/3", 0.1515], ["Sb", "2b", "1/3", "2/3", 0.7708]], "relaxed_in": "r²SCAN", "before_relaxation": {"source": "a calculated one from the Alexandria database", "space_group": "P6_3mc", "cell": {"a": 4.482, "c": 7.107}, "sites": [["Sc", "2a", 0, 0, 0], ["Pd", "2b", "1/3", "2/3", 0.1571], ["Sb", "2b", "1/3", "2/3", 0.7708]]}}, "notes_on_the_results": {"notes": ["The crystal lies 94 meV per atom above another structure of this formula, one from the Materials Project in space group F-43m. That structure has a formation energy of −1.141 eV per atom and 21.2 Å³ per atom, and is listed with 3 atoms in its primitive cell. On its own mesh of k-points, that structure's gap is 0.3 eV in r²SCAN (a full calculation, which looks between those k-points, may find it up to 1 eV narrower, or closed). The Materials Project or the COD lists a sample in that space group.", "No lower state came from starting with parallel spins.", "It has no gap, as the valence and conduction bands overlap, by at least 0.34 eV.", "With spin–orbit coupling it has no gap, as the valence and conduction bands overlap by at least 0.35 eV. Without it there is none, as they overlap by at least 0.34 eV. The two overlaps come from different k-points, so a change in them needn't all be the coupling's."]}, "run_times": {"relaxation_and_ground_state": ["The learned potential PET-MAD, first guess at the structure, which DFT may not use (6 atoms): 10 s on 4 vCPUs (Intel Xeon).", "r²SCAN single point, 5 runs (6 atoms): from 4 s (320 k-points, light settings) to 12 s (100 k-points, spin-polarised) on 4 vCPUs, summing to 43 s.", "r²SCAN relaxation (6 atoms, 486 k-points, 6 steps): 13 s on 4 vCPUs (AMD EPYC).", "r²SCAN single point with band energies, 3 runs (6 atoms, 486 k-points): from 13 s (bands at 6 k-points) to 32 s (bands at 155 k-points) on 4 vCPUs (Intel Xeon), summing to 65 s.", "r²SCAN single point with band energies (6 atoms, 486 k-points, bands at 470 k-points): 15 s on 16 vCPUs (AMD EPYC).", "r²SCAN single point with density of states (6 atoms, 196 k-points, 1,568-point k-mesh for the density of states): 9 s on 4 vCPUs (AMD EPYC).", "r²SCAN+SOC single point with density of states (6 atoms, 196 k-points, 1,568-point k-mesh for the density of states): 22 s on 16 vCPUs (Intel Xeon).", "r²SCAN+SOC single point with band energies (6 atoms, 196 k-points, bands at 11 k-points): 10 s on 4 vCPUs (AMD EPYC).", "Together these used 20 vCPU-minutes."]}}